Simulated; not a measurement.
{"formula": "K2AgRhBr6", "space_group": "P-3m1", "property": "orbital make-up of the electronic states", "method": {"name": "r²SCAN+rVV10, with Löwdin's projections of the states", "program": "our DFT code", "known_error": "In our tests on 61 crystals, our DFT code and VASP agreed within 0.05 eV on a centre and 1 point on a share nine times in ten, but another choice of orbitals often changes a share by 10 to 60% of itself, and typically moves a centre by 0.1 eV, or by 0.3 for an early metal's d and 0.7 for a metal's p."}, "notes": ["Our DFT code projects the states on free atoms' orbitals, made orthogonal by Löwdin's method, and our own script averages over energy, so counts and shares are approximate.", "A shell's centre is the mean energy of the middle 80% of its filled states, over all its element's atoms, and its marks are the means around their 10% and 90% points. Its count includes its share of the bonds, so a formally empty shell has one too.", "Energies are from the valence-band top, and states are counted down to −12 eV, or −17 for K 3p and Br 4p. A shell may have gaps between its marks, so its centre is a mean and needn't be a level. Weight in a distant band can pull a mark far out, and the centre too.", "The shares of the highest filled and the lowest empty state are means over any states that are degenerate with them. Those within 0.3 eV can differ, since a flatter band nearby can outweigh that state.", "The rest of the states lies in shells that aren't named, such as most elements' outer s, or in no orbital, as between the atoms. Most metals' empty p shells aren't projected on, so their neighbours' counts and shares take in part of that weight.", "These states are calculated without spin–orbit coupling, which would split Br 4p.", "The remaining notes are on the crystal's structure and ground state.", "r²SCAN+rVV10 puts Cu's and Ag's filled d levels too high, so such a compound's gap is typically 1 to 2 eV too narrow, and can close."], "structure": {"cell": {"a": 7.201, "c": 6.762}, "sites": [["K", "2d", "1/3", "2/3", 0.314], ["Ag", "1a", 0, 0, 0], ["Rh", "1b", 0, 0, 0.5], ["Br", "6i", 0.1645, 0.8355, 0.713]], "relaxed_in": "r²SCAN+rVV10", "starting_structure": "a calculated one, made by putting other elements into a structure from the Materials Project or the Crystallography Open Database and relaxing it with the learned potential PET-OMat"}, "values": {"filled_shells": {"K 3p": {"electrons_per_atom": 6.0, "centre_eV": -13.27, "lower_mark_eV": -13.3, "upper_mark_eV": -13.2}, "Ag 4d": {"electrons_per_atom": 9.9, "centre_eV": -2.23, "lower_mark_eV": -3.6, "upper_mark_eV": -0.5}, "Rh 4d": {"electrons_per_atom": 7.8, "centre_eV": -2.25, "lower_mark_eV": -4.2, "upper_mark_eV": -0.5}, "Br 4p": {"electrons_per_atom": 5.5, "centre_eV": -2.55, "lower_mark_eV": -4.3, "upper_mark_eV": -0.7}}, "shares_within_0.3_eV_of_the_valence_band_top_percent": {"Br 4p": 57, "Ag 4d": 29, "Rh 4d": 13, "the rest": 1}, "shares_within_0.3_eV_of_the_conduction_band_bottom_percent": {"Rh 4d": 50, "Br 4p": 43, "the rest": 7}, "shares_of_the_highest_filled_state_percent": {"Br 4p": 57, "Ag 4d": 24, "Rh 4d": 19, "the rest": 1}, "shares_of_the_lowest_empty_state_percent": {"Rh 4d": 52, "Br 4p": 40, "the rest": 8}}, "ground_state": {"method": "r²SCAN+rVV10", "program": "our DFT code", "energy_above_hull_meV_per_atom": 33, "magnetic_order": "none"}, "notes_on_the_results": {"notes": ["The highest energy at which K 3p holds most of the states is −13.20 eV, and the next band begins 7.95 eV above that."]}, "run_times": {"this_property": ["Our DFT code, r²SCAN+rVV10 single point with density of states (10 atoms, 4×4×4 k-mesh, 648-point k-mesh for the density of states): 16 s on 16 vCPUs (Intel Xeon)."]}}